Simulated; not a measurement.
{"formula": "WTe2", "space_group": "P6_3/mmc", "property": "shifts of the vibrations at Γ with pressure", "method": {"name": "harmonic modes at Γ, from force constants by displacements in r²SCAN+rVV10, in cells with 2% less and more volume, with the shape and atoms relaxed", "program": "The DFT code, with our own scripts for the modes and their slopes", "known_error": "In our tests on 14 insulators without moments, half of 62 measured slopes, all under 10 cm⁻¹ per GPa, were met within 0.4, and nine in ten within 1.1."}, "notes": ["A Grüneisen parameter is −d ln ν/d ln V, and a slope is that times the frequency over the bulk modulus, both at zero pressure and 0 K.", "Under 50 cm⁻¹ neither a Grüneisen parameter nor a slope counts as a value, since a small error in the forces can change them much.", "In our tests, two codes' Grüneisen parameters differed by up to 0.15 for lines above 170 cm⁻¹, and mostly by up to 0.4 for those from 90 to 150, and none under 90 was compared. For a line near 90 cm⁻¹ that pressure softens fast, they were −5.9 and −4.4.", "Polar modes are taken at their transverse frequencies.", "The values leave out spin–orbit coupling.", "The remaining notes are on the crystal's structure and ground state.", "A real form can lie above another if it is made at high pressure or temperature. DFT can also misrank two forms, as r²SCAN puts rutile above anatase, and hcp Co above bcc.", "Without spin–orbit coupling, a narrow gap in r²SCAN+rVV10 of a compound of Sb, Te, Hg or Tl can be too wide as well as too narrow.", "With spin–orbit coupling a gap in r²SCAN+rVV10 is usually too narrow, so it needn't be nearer the real one than the gap without."], "caution": "The crystal's structure or ground state is in some doubt; see the notes after the results.", "structure": {"cell": {"a": 3.539, "c": 14.212}, "sites": [["W", "2c", "1/3", "2/3", 0.25], ["Te", "4f", "1/3", "2/3", 0.6234]], "relaxed_in": "r²SCAN+rVV10", "starting_structure": "a calculated one from the Materials Project"}, "values": {"highest_mode_slope_cm-1_per_GPa": 2.1, "highest_mode_gruneisen_parameter": 0.28, "least_gruneisen_parameter_of_modes_from_50_cm-1": 0.17, "modes": [{"frequency_cm-1": 22, "symmetry": "E2g", "allowed_in": "Raman", "gruneisen_parameter": null, "slope_cm-1_per_GPa": null, "kinetic_energy_and_motion": "Te 58%, W 42%"}, {"frequency_cm-1": 32, "symmetry": "B1g", "allowed_in": "neither Raman nor infrared", "gruneisen_parameter": null, "slope_cm-1_per_GPa": null, "kinetic_energy_and_motion": "Te 57%, W 43%"}, {"frequency_cm-1": 123, "symmetry": "E2u", "allowed_in": "neither Raman nor infrared", "gruneisen_parameter": 0.2, "slope_cm-1_per_GPa": 0.8, "kinetic_energy_and_motion": "Te 100%"}, {"frequency_cm-1": 125, "symmetry": "E1g", "allowed_in": "Raman", "gruneisen_parameter": 0.4, "slope_cm-1_per_GPa": 1.4, "kinetic_energy_and_motion": "Te 100%"}, {"frequency_cm-1": 180, "symmetry": "B2u", "allowed_in": "neither Raman nor infrared", "gruneisen_parameter": 0.17, "slope_cm-1_per_GPa": 0.9, "kinetic_energy_and_motion": "Te 100%"}, {"frequency_cm-1": 184, "symmetry": "A1g", "allowed_in": "Raman", "gruneisen_parameter": 0.48, "slope_cm-1_per_GPa": 2.6, "kinetic_energy_and_motion": "Te 100%"}, {"frequency_cm-1": 199, "symmetry": "E2g", "allowed_in": "Raman", "gruneisen_parameter": 0.21, "slope_cm-1_per_GPa": 1.2, "kinetic_energy_and_motion": "W 58%, Te 42%; stretches W–Te"}, {"frequency_cm-1": 200, "symmetry": "E1u", "allowed_in": "infrared", "gruneisen_parameter": 0.22, "slope_cm-1_per_GPa": 1.3, "kinetic_energy_and_motion": "W 58%, Te 42%; stretches W–Te"}, {"frequency_cm-1": 244, "symmetry": "A2u", "allowed_in": "infrared", "gruneisen_parameter": 0.18, "slope_cm-1_per_GPa": 1.3, "kinetic_energy_and_motion": "W 58%, Te 42%; stretches W–Te"}, {"frequency_cm-1": 247, "symmetry": "B1g", "allowed_in": "neither Raman nor infrared", "gruneisen_parameter": 0.28, "slope_cm-1_per_GPa": 2.1, "kinetic_energy_and_motion": "W 57%, Te 43%; stretches W–Te"}], "bulk_modulus_GPa": 34, "percent_change_of_axes_for_1_percent_of_volume": {"a": 0.15, "c": 0.7}}, "ground_state": {"method": "r²SCAN+rVV10", "program": "dft", "energy_above_hull_meV_per_atom": 30, "magnetic_order": "none"}, "notes_on_the_results": {"notes": ["A separate calculation of its harmonic spectrum, by frozen waves, found no imaginary mode at its own wavevectors.", "The remaining notes are on the crystal's structure and ground state.", "The crystal lies 30 meV per atom above another structure of this formula, one from the Materials Project in space group Pmn2_1."]}, "run_times": {"this_property": ["r²SCAN+rVV10 relaxation in a fixed cell, 5 runs (6 atoms, 363 k-points): from 10 s (1 step) to 16 s (3 steps) on 4 vCPUs (AMD EPYC), summing to 66 s.", "r²SCAN+rVV10 finite-difference Γ-point phonons with their ground state, 4 runs (6 atoms): from 34 s (243 k-points) to 67 s (784 k-points) on 16 vCPUs (AMD EPYC), summing to 3.6 min.", "Together these used 62 vCPU-minutes."]}}